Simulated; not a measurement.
{"material": "Fe(110) on IrSi(010) (MnP structure)", "family": "metal films on silicides and a germanide", "design": {"metal": "Fe(110)", "substrate": "IrSi(010)"}, "interface": "Fe(110) on IrSi(010) (MnP structure)", "metal_structure": "bcc", "model": "A clean film on a clean face, at 0 K. It is strained to a common cell with at least six of its atoms to a layer, and never to a smaller one or a multiple of that, even where the two lattices match, so it usually meets the face at many different sites. The work of adhesion is the work to part them, or twice the metal's surface energy if that is less. The contact angle follows from it by the Young–Dupré equation.", "method": "r²SCAN+rVV10 with PAW at 450 eV, in the DFT code. The learned potential PET-MAD searched for the face's reconstruction and the film's placing, and DFT relaxed the lowest that it found, with the ceramic's lower half held and the film's outer layers rigid. There is no dipole correction. Each material's crystal and surface energy, and an insulator's band edges, were calculated once beforehand, and aren't among this design's timed runs.", "check_against_measurements": {"summary": "No measurement of wetting was found for these crystals, so the values are unchecked. On insulating oxides and halides, the same method's changes were 0.73 J/m² off, against 0.84 for predicting none.", "properties": {}}, "warnings": ["PET-MAD has no spin and distorts iron films, so this placing is little better than random. A defect left in the film can lower the work by about 0.25 J/m².", "The pair was screened for reactions by a potential with no spin, which can miss this metal's."], "work_of_adhesion_J_per_m2": 4.44, "work_to_part_J_per_m2": 4.44, "work_to_part_before_sides_relax_J_per_m2": 4.68, "work_to_part_by_PET_MAD_J_per_m2": 4.06, "given_back_as_sides_relax_J_per_m2": {"film": 0.04, "ceramic": 0.2}, "contact_angle_degrees": 56, "metal_surface_energy_J_per_m2": 2.84, "ceramic_surface_energy_mean_of_both_faces_J_per_m2": 2.35, "first_layer_above_highest_ceramic_atom_angstrom": 1.97, "first_layer_to_nearest_ceramic_atom": {"Fe–Ir": {"least_angstrom": 2.46, "mean_angstrom": 2.89, "film_atoms": 12, "film_atoms_near_the_least": 8, "near_means_within_angstrom": 0.35}, "Fe–Si": {"least_angstrom": 2.34, "mean_angstrom": 2.65, "film_atoms": 12, "film_atoms_near_the_least": 10, "near_means_within_angstrom": 0.35}}, "in_the_top_angstrom_of_a_cell_of_the_bare_face": "2 Si and 2 Ir", "area_angstrom2": 69.4, "film_principal_strains": [0.035, -0.0304], "angle_as_laid_between_film_shortest_in_plane_bond_and_face_shortest_repeat_degrees": 56.5, "k_mesh": [5, 2, 1], "crystals": ["IrSi is indexed in Pnma, with a = 5.536 Å, b = 3.232 Å, c = 6.268 Å, as DFT relaxed it. It started from the Crystallography Open Database's entry 1527672, which PET-MAD relaxed first."], "structure_relaxed_by_PET_MAD": {"cell_angstrom": [[0.0, 5.536, 0.0], [-12.535, 0.0, 0.0], [0.0, 0.0, 26.633]], "elements": ["Ir", "Ir", "Ir", "Ir", "Si", "Si", "Si", "Si", "Ir", "Ir", "Ir", "Ir", "Si", "Si", "Si", "Si", "Ir", "Ir", "Ir", "Ir", "Si", "Si", "Si", "Si", "Ir", "Ir", "Ir", "Ir", "Si", "Si", "Si", "Si", "Ir", "Ir", "Ir", "Ir", "Si", "Si", "Si", "Si", "Ir", "Ir", "Ir", "Ir", "Si", "Si", "Si", "Si", "Fe", "Fe", "Fe", "Fe", "Fe", "Fe", "Fe", "Fe", "Fe", "Fe", "Fe", "Fe", "Fe", "Fe", "Fe", "Fe", "Fe", "Fe", "Fe", "Fe", "Fe", "Fe", "Fe", "Fe", "Fe", "Fe", "Fe", "Fe", "Fe", "Fe", "Fe", "Fe", "Fe", "Fe", "Fe", "Fe", "Fe", "Fe", "Fe", "Fe", "Fe", "Fe", "Fe", "Fe", "Fe", "Fe", "Fe", "Fe"], "positions_angstrom": [[-4.977, 0.095, 5.599], [-11.245, 0.095, 5.599], [-4.422, 2.863, 5.599], [-10.689, 2.863, 5.599], [-2.867, 1.04, 5.5], [-9.134, 1.04, 5.5], [-0.264, 3.808, 5.5], [-6.532, 3.808, 5.5], [-1.307, 0.009, 6.941], [-7.574, 0.009, 6.941], [-1.824, 2.778, 6.94], [-8.092, 2.778, 6.94], [-3.515, 4.532, 7.017], [-9.782, 4.532, 7.017], [-5.884, 1.764, 7.016], [-12.152, 1.764, 7.016], [-4.983, 0.01, 8.648], [-11.251, 0.01, 8.648], [-4.418, 2.778, 8.648], [-10.685, 2.778, 8.648], [-2.742, 1.004, 8.648], [-9.01, 1.004, 8.648], [-0.392, 3.772, 8.648], [-6.659, 3.772, 8.648], [-1.257, 5.534, 10.29], [-7.584, 5.543, 10.277], [-1.803, 2.772, 10.285], [-8.15, 2.768, 10.285], [-3.5, 4.538, 10.244], [-9.896, 4.494, 10.323], [-5.908, 1.754, 10.231], [-12.036, 1.735, 10.334], [-4.964, 5.595, 11.896], [-11.213, 5.461, 12.114], [-4.426, 2.819, 11.804], [-10.732, 2.696, 12.142], [-2.765, 1.033, 11.855], [-9.034, 0.967, 11.929], [-0.373, 3.718, 11.947], [-6.617, 3.835, 11.826], [-1.392, 5.402, 13.357], [-7.441, 5.52, 13.414], [-1.969, 2.696, 13.42], [-7.991, 2.681, 13.3], [-3.716, 4.449, 13.556], [-9.622, 4.501, 13.612], [-5.684, 1.82, 13.548], [-12.289, 1.655, 13.641], [-8.853, 5.569, 15.586], [-10.944, 7.038, 15.53], [-4.917, 5.67, 15.222], [-6.987, 7.154, 15.469], [-9.044, 8.503, 15.51], [-11.111, 4.236, 15.428], [-0.508, 5.705, 15.633], [-2.725, 6.747, 15.374], [-4.651, 8.315, 15.451], [-6.918, 4.006, 15.424], [-0.571, 8.398, 15.498], [-2.578, 4.324, 15.49], [-8.341, 4.156, 17.301], [-10.514, 5.538, 17.288], [-4.199, 4.365, 17.242], [-6.318, 5.584, 17.206], [-8.432, 7.106, 17.308], [-10.498, 8.512, 17.297], [-0.062, 4.194, 17.316], [-2.094, 5.715, 17.325], [-4.219, 6.848, 17.222], [-6.226, 8.39, 17.283], [0.019, 7.127, 17.316], [-2.191, 8.265, 17.237], [-9.082, 5.63, 19.114], [-11.171, 7.014, 19.114], [-4.903, 5.63, 19.114], [-6.992, 7.014, 19.114], [-9.082, 8.398, 19.114], [-11.171, 4.246, 19.114], [-0.725, 5.63, 19.114], [-2.814, 7.014, 19.114], [-4.903, 8.398, 19.114], [-6.992, 4.246, 19.114], [-0.725, 8.398, 19.114], [-2.814, 4.246, 19.114], [-9.082, 4.246, 21.133], [-11.171, 5.63, 21.133], [-4.903, 4.246, 21.133], [-6.992, 5.63, 21.133], [-9.082, 7.014, 21.133], [-11.171, 8.398, 21.133], [-0.725, 4.246, 21.133], [-2.814, 5.63, 21.133], [-4.903, 7.014, 21.133], [-6.992, 8.398, 21.133], [-0.725, 7.014, 21.133], [-2.814, 8.398, 21.133]]}, "structure_relaxed_by_DFT": {"cell_angstrom": [[0.0, 5.536, 0.0], [-12.535, 0.0, 0.0], [0.0, 0.0, 26.633]], "elements": ["Ir", "Ir", "Ir", "Ir", "Si", "Si", "Si", "Si", "Ir", "Ir", "Ir", "Ir", "Si", "Si", "Si", "Si", "Ir", "Ir", "Ir", "Ir", "Si", "Si", "Si", "Si", "Ir", "Ir", "Ir", "Ir", "Si", "Si", "Si", "Si", "Ir", "Ir", "Ir", "Ir", "Si", "Si", "Si", "Si", "Ir", "Ir", "Ir", "Ir", "Si", "Si", "Si", "Si", "Fe", "Fe", "Fe", "Fe", "Fe", "Fe", "Fe", "Fe", "Fe", "Fe", "Fe", "Fe", "Fe", "Fe", "Fe", "Fe", "Fe", "Fe", "Fe", "Fe", "Fe", "Fe", "Fe", "Fe", "Fe", "Fe", "Fe", "Fe", "Fe", "Fe", "Fe", "Fe", "Fe", "Fe", "Fe", "Fe", "Fe", "Fe", "Fe", "Fe", "Fe", "Fe", "Fe", "Fe", "Fe", "Fe", "Fe", "Fe"], "positions_angstrom": [[-4.977, 0.095, 5.599], [-11.245, 0.095, 5.599], [-4.422, 2.863, 5.599], [-10.689, 2.863, 5.599], [-2.867, 1.04, 5.5], [-9.134, 1.04, 5.5], [-0.264, 3.808, 5.5], [-6.532, 3.808, 5.5], [-1.307, 0.009, 6.941], [-7.574, 0.009, 6.941], [-1.824, 2.778, 6.94], [-8.092, 2.778, 6.94], [-3.515, 4.532, 7.017], [-9.782, 4.532, 7.017], [-5.884, 1.764, 7.016], [-12.152, 1.764, 7.016], [-4.983, 0.01, 8.648], [-11.251, 0.01, 8.648], [-4.418, 2.778, 8.648], [-10.685, 2.778, 8.648], [-2.742, 1.004, 8.648], [-9.01, 1.004, 8.648], [-0.392, 3.772, 8.648], [-6.659, 3.772, 8.648], [-1.247, 5.506, 10.27], [-7.569, 5.51, 10.265], [-1.835, 2.741, 10.266], [-8.155, 2.737, 10.271], [-3.471, 4.524, 10.195], [-9.839, 4.506, 10.271], [-5.933, 1.755, 10.194], [-12.097, 1.739, 10.271], [-4.984, 5.569, 11.756], [-11.223, 5.489, 11.98], [-4.422, 2.796, 11.757], [-10.714, 2.72, 11.982], [-2.778, 0.998, 11.832], [-9.05, 0.974, 11.891], [-0.352, 3.742, 11.892], [-6.624, 3.766, 11.831], [-1.346, 5.421, 13.329], [-7.447, 5.488, 13.318], [-1.955, 2.718, 13.318], [-8.056, 2.652, 13.329], [-3.651, 4.494, 13.404], [-9.673, 4.467, 13.515], [-5.752, 1.724, 13.406], [-12.266, 1.699, 13.516], [-8.902, 5.912, 15.466], [-10.977, 7.322, 15.516], [-4.744, 5.742, 15.381], [-6.814, 7.194, 15.49], [-8.947, 8.652, 15.581], [-10.972, 4.554, 15.512], [-0.467, 5.887, 15.58], [-2.601, 7.13, 15.458], [-4.672, 8.514, 15.383], [-6.815, 4.36, 15.46], [-0.511, 8.679, 15.468], [-2.599, 4.428, 15.488], [-8.886, 4.479, 17.546], [-10.976, 5.864, 17.534], [-4.71, 4.418, 17.47], [-6.789, 5.814, 17.506], [-8.88, 7.218, 17.538], [-10.978, 8.629, 17.534], [-0.537, 4.452, 17.538], [-2.621, 5.818, 17.519], [-4.71, 7.189, 17.47], [-6.802, 8.588, 17.52], [-0.538, 7.243, 17.546], [-2.628, 8.585, 17.504], [-8.884, 5.83, 19.55], [-10.973, 7.214, 19.55], [-4.706, 5.83, 19.55], [-6.795, 7.214, 19.55], [-8.884, 8.598, 19.55], [-10.973, 4.446, 19.55], [-0.527, 5.83, 19.55], [-2.616, 7.214, 19.55], [-4.706, 8.598, 19.55], [-6.795, 4.446, 19.55], [-0.527, 8.598, 19.55], [-2.616, 4.446, 19.55], [-8.884, 4.446, 21.569], [-10.973, 5.83, 21.569], [-4.706, 4.446, 21.569], [-6.795, 5.83, 21.569], [-8.884, 7.214, 21.569], [-10.973, 8.598, 21.569], [-0.527, 4.446, 21.569], [-2.616, 5.83, 21.569], [-4.706, 7.214, 21.569], [-6.795, 8.598, 21.569], [-0.527, 7.214, 21.569], [-2.616, 8.598, 21.569]]}, "run_times": ["search of a film's placings with PET-MAD (96 atoms): 64 s on 16 vCPUs (AMD EPYC).", "r²SCAN+rVV10 relaxation of a slab, 7 runs (48 to 96 atoms): 61 to 2,854 s each on 16 vCPUs (AMD EPYC)."]}